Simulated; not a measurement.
{"formula": "BiTi8O7", "space_group": "Cmmm", "property": "magnetic moments under pressure", "method": {"name": "r²SCAN, from cells of slightly less and more volume with the shape and atoms relaxed, at 0 K", "program": "dft", "known_error": "In our tests of r²SCAN on three strongly magnetic metals, the net moment's fall with pressure was within 12% of the measured one in two of them, but three times too small in YFe₂, and in 29 crystals whose d ln m/d ln V was 1 or more, another meta-GGA found no magnetic order in half, and typically differed by a factor of two in the rest."}, "notes": ["The values leave out spin–orbit coupling.", "The remaining notes are on the crystal's structure and ground state.", "Without a U, r²SCAN can turn an insulating oxide or halide with moments into a metal."], "caution": "The crystal's structure or ground state is in some doubt; see the notes after the results.", "values": {"log_moment_slope_with_log_volume": 3.9, "hydrostatic_bulk_modulus_GPa": 164}, "structure": {"cell": {"a": 7.791, "b": 16.872, "c": 3.02}, "sites": [["Bi", "2a", 0, 0, 0], ["Ti", "4h", 0.328, 0, 0.5], ["Ti", "4j", 0, 0.2957, 0.5], ["Ti", "8p", 0.1841, 0.1713, 0], ["O", "2b", 0.5, 0, 0], ["O", "4j", 0, 0.1778, 0.5], ["O", "8q", 0.1777, 0.3795, 0.5]], "relaxed_in": "r²SCAN", "starting_structure": "a calculated one from the Materials Project"}, "ground_state": {"method": "r²SCAN", "program": "dft", "energy_above_hull_meV_per_atom": 29, "magnetic_order": "ferromagnetic", "kind_of_order_is_decided_in_this_method": false}, "notes_on_the_results": {"notes": ["With 2% less and more volume (steps of 0.02 in ln V), and the shape and atoms relaxed, in the same magnetic order, the pressure changes by +3.43 and −3.13 GPa, which is a bulk modulus of 164 GPa. Each 1% of volume changes a by 0.27%, b by 0.35% and c by 0.38%.", "The integral of the spin density's size, which is 0.07 μB per atom, changes by −7.97% when squeezed and by +7.61% when stretched, so d ln m/d ln V is 3.90. The net moment changes by −0.117 and +0.098 μB per formula unit.", "The remaining notes are on the crystal's structure and ground state.", "The magnetic order is undecided, since the lowest states are too close to rank with confidence. DFT often gives a metal weak moments that the real one lacks, so this one's may not be real."]}, "run_times": {"this_property": ["r²SCAN relaxation in a fixed cell, 8 runs (16 atoms, 432 k-points, spin-polarised): from 1.8 min (5 steps) to 3.1 min (6 steps) on 16 vCPUs, summing to 21 min."]}}